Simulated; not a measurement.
{"material": "amorphous SiO₂/largely crystalline HfO₂ with an oxide layer of 75% La and 25% Rb", "family": "dipole layers between amorphous silica and largely crystalline hafnia", "design": {"dopant": "Rb", "codopant": "La", "share": 75}, "added_cations_1e14_per_cm2": {"La": 5.44, "Rb": 1.81}, "method": "Learned potentials made this structure. NEP89 quenched the two films, and PET-MAD relaxed them, and then, with every mass set to 25 u, melted the middle of the stack at 5000 K, held it at 3200 K for 4.5 ps, cooled it to 1400 K in 9 ps and then to 100 K, and relaxed it. r²SCAN at 500 eV (PAW, Γ point, dipole correction) then relaxed it for up to 12 steps, towards 0.12 eV/Å. Atoms tagged 0 stayed where the potentials put them, and those tagged 2 moved as one body. The undoped stacks' and crystalline oxides' values were calculated beforehand in the DFT code, with the same PAW files. A threshold shift is the vacuum step of a blank, which is the same stack with a layer of HfO₂, less this stack's.", "check_against_measurements": "This method missed its check: for six elements, differences between mean shifts were 0.32 V off, where 0.25 was allowed and predicting no change gives 0.44. That supports a large change's direction, and not its size. The other quantities are unchecked. No measured shift was compared for Rb.", "limits": "There is no silicon channel, gate metal or fixed charge, and the layer was put at the interface by hand. The potentials have no explicit long-range electrostatics. PET-MAD's energies favour large dipoles more than r²SCAN's do, so it probably exaggerates differences between layers. The slab's free faces can set its gap. The melt's height is fixed by an assumed volume for each oxide, which the added thickness mostly repeats.", "note": "This is one small glass. Its step scatters from glass to glass by 0.6 to 1.2 V, depending on the layer, so only the mean of many is a prediction. A state's shares are as the DFT code divides it among the atoms, and another division would give other shares.", "zero_of_the_shifts": "The blank only adds HfO₂ to HfO₂, which should shift nothing, yet its vacuum step lies 0.26 ± 0.05 V from that of the stack with no layer, for an unknown cause. So the zero of these shifts is unsure by about that much, and those from the blank were mostly more negative than the measured ones.", "threshold_shift_of_all_cells_V": {"mean": -1.153, "standard_error": 0.085, "cells": 126, "mean_from_the_stack_with_no_layer": -0.885}, "r2SCAN": {"vacuum_step_hafnia_less_silica_eV": -0.25, "slab_gap_eV": 4.078, "highest_filled_state_shares": {"Si": 0.01, "O": 0.94, "Hf": 0.01, "La": 0.04, "Rb": 0.0}, "lowest_empty_state_shares": {"Si": 0.08, "O": 0.52, "Hf": 0.09, "La": 0.26, "Rb": 0.05}, "threshold_shift_V": -1.154, "largest_force_left_eV_per_angstrom": 0.082, "dopants": {"La": {"effective_coordination_number": 4.94, "oxygen_bond_angstrom": 2.408, "share_of_its_oxygens_on_Si": 0.55, "share_of_its_oxygens_on_Hf": 0.45}, "Rb": {"effective_coordination_number": 7.93, "oxygen_bond_angstrom": 3.077, "share_of_its_oxygens_on_Si": 0.94, "share_of_its_oxygens_on_Hf": 0.06}}, "Si_O_Si_bridges": 42, "oxygens_on_one_Si": 12, "O_O_bonds": 0}, "structure_from_the_learned_potentials": {"cell_angstrom": [10.5, 10.5, 29.0], "elements": "Si O Si O O Si Si O Si O O O O Si O Si O O O O Si O Si O O Si Si Si O O O O Si O O Si O O O Si O O O Si O Si O O O O O O O Si Si O O O O O O O Si Si Si O Si O O Si O O O Hf O O O Hf Hf O Hf O O O O O O O O O O Hf O O O Hf O O O Hf O O O O O Hf O O O Hf O Hf O Hf Hf O Hf O O O O O Hf Hf O Hf Hf O O O Hf O Hf Hf O O Hf O O O Hf O Hf Hf O La La La O O O Rb La La O O O O Rb O La O", "tags": "000011000110111111111010000111101010110101001101010011001110000000001100122111212212122122211111112122112221221221221211122211112212211221222111111111111111111111", "positions_angstrom": [[4.75, 7.036, 8.399], [2.42, 5.132, 5.653], [0.911, 1.338, 5.918], [9.968, 1.146, 5.149], [8.207, 0.63, 11.693], [7.274, 5.59, 9.044], [4.015, 5.354, 6.03], [6.361, 6.863, 8.609], [9.177, 10.267, 5.582], [10.285, 7.574, 9.65], [5.62, 0.616, 11.87], [8.077, 5.046, 7.751], [2.384, 3.957, 12.861], [3.981, 0.69, 11.994], [6.326, 4.613, 9.915], [10.229, 9.126, 13.645], [2.631, 4.384, 10.23], [8.797, 8.412, 13.84], [4.474, 0.233, 8.964], [2.055, 9.017, 9.071], [1.63, 4.836, 9.054], [4.184, 5.686, 7.639], [3.574, 9.464, 9.576], [8.884, 2.545, 7.864], [4.571, 6.675, 5.242], [6.017, 2.934, 6.006], [1.333, 4.062, 6.246], [6.887, 1.432, 11.285], [1.005, 8.097, 13.991], [6.977, 5.537, 12.46], [3.411, 9.889, 11.155], [9.097, 10.41, 7.222], [7.551, 2.586, 15.468], [2.568, 8.235, 5.262], [3.535, 0.603, 13.517], [8.727, 3.839, 6.89], [10.33, 9.764, 12.06], [6.811, 1.355, 9.643], [7.56, 3.459, 5.801], [9.922, 6.104, 10.361], [10.188, 4.301, 6.253], [6.967, 2.953, 11.784], [1.618, 2.688, 5.412], [0.97, 7.788, 8.614], [1.891, 6.424, 8.726], [9.823, 0.654, 11.321], [4.386, 8.223, 7.338], [0.049, 1.967, 11.814], [6.209, 0.022, 7.257], [9.797, 0.637, 9.643], [0.701, 8.116, 7.08], [10.209, 9.089, 5.061], [0.061, 4.857, 9.483], [3.241, 3.64, 11.552], [6.171, 10.5, 5.627], [0.667, 1.459, 7.517], [8.335, 6.132, 10.115], [3.501, 2.069, 11.259], [4.302, 7.916, 9.728], [5.818, 1.536, 5.166], [7.659, 10.104, 5.052], [1.819, 3.884, 7.768], [4.148, 8.184, 5.716], [5.887, 1.155, 8.367], [1.2, 8.951, 5.776], [4.926, 4.071, 5.613], [9.696, 1.158, 8.108], [5.078, 9.391, 5.126], [8.821, 2.586, 14.422], [6.288, 4.423, 11.569], [1.77, 10.483, 5.787], [5.759, 2.565, 7.576], [4.147, 4.274, 20.007], [4.287, 2.494, 23.524], [0.287, 9.498, 21.936], [6.73, 4.229, 20.27], [0.975, 9.463, 18.185], [2.498, 7.986, 18.486], [6.953, 7.744, 22.421], [4.01, 6.703, 18.793], [4.29, 5.993, 23.523], [3.144, 0.745, 23.946], [8.985, 6.092, 18.005], [5.586, 7.743, 23.894], [1.348, 5.924, 18.238], [0.289, 5.996, 21.935], [5.538, 9.497, 21.937], [9.198, 2.512, 18.204], [0.334, 4.244, 23.89], [8.063, 2.494, 22.132], [8.066, 5.995, 22.13], [2.688, 4.098, 18.645], [6.687, 7.496, 20.088], [6.037, 2.614, 14.905], [3.791, 2.162, 18.736], [5.426, 5.878, 19.915], [6.624, 0.912, 20.159], [1.287, 2.629, 18.25], [8.394, 4.245, 23.943], [10.494, 6.018, 19.78], [5.535, 2.496, 21.937], [3.145, 7.746, 23.945], [3.617, 9.588, 18.563], [1.462, 7.758, 20.248], [0.284, 2.494, 21.933], [9.539, 2.494, 23.52], [3.143, 4.245, 23.948], [3.535, 4.676, 16.905], [5.585, 4.244, 23.893], [9.542, 9.494, 23.524], [2.239, 0.868, 16.445], [9.538, 5.994, 23.521], [0.337, 0.746, 23.893], [7.918, 4.245, 18.29], [1.702, 4.245, 22.42], [2.815, 9.496, 22.133], [2.476, 0.68, 18.425], [5.538, 5.994, 21.936], [6.497, 7.662, 16.698], [9.387, 7.716, 19.922], [1.402, 4.256, 20.298], [8.396, 0.747, 23.948], [4.289, 9.495, 23.522], [6.952, 0.745, 22.422], [10.387, 5.945, 11.845], [10.307, 9.501, 19.837], [7.719, 7.651, 18.384], [9.367, 0.797, 19.965], [2.812, 2.496, 22.135], [2.816, 5.994, 22.134], [5.434, 2.55, 19.85], [5.585, 0.746, 23.895], [1.702, 0.744, 22.418], [4.817, 6.448, 16.732], [1.421, 0.757, 20.216], [8.064, 9.495, 22.14], [1.704, 7.745, 22.419], [6.572, 2.628, 18.242], [8.395, 7.742, 23.947], [0.336, 7.746, 23.892], [6.951, 4.245, 22.419], [8.461, 9.51, 18.317], [7.863, 0.962, 18.486], [0.003, 2.565, 19.839], [4.694, 4.312, 11.934], [2.491, 9.664, 15.012], [7.627, 6.438, 14.558], [0.923, 5.932, 15.813], [5.13, 5.664, 14.981], [9.387, 4.326, 19.875], [0.199, 10.373, 14.642], [2.508, 7.031, 11.928], [4.013, 3.539, 14.834], [10.481, 1.813, 16.036], [3.037, 7.59, 16.454], [9.633, 5.614, 14.679], [7.824, 4.009, 16.298], [6.279, 5.567, 18.097], [7.328, 8.478, 11.288], [7.908, 1.252, 16.406], [10.349, 3.857, 13.088], [1.128, 3.726, 15.252]]}, "structure_after_r2SCAN": {"cell_angstrom": [10.5, 10.5, 29.0], "elements": "Si O Si O O Si Si O Si O O O O Si O Si O O O O Si O Si O O Si Si Si O O O O Si O O Si O O O Si O O O Si O Si O O O O O O O Si Si O O O O O O O Si Si Si O Si O O Si O O O Hf O O O Hf Hf O Hf O O O O O O O O O O Hf O O O Hf O O O Hf O O O O O Hf O O O Hf O Hf O Hf Hf O Hf O O O O O Hf Hf O Hf Hf O O O Hf O Hf Hf O O Hf O O O Hf O Hf Hf O La La La O O O Rb La La O O O O Rb O La O", "tags": "000011000110111111111010000111101010110101001101010011001110000000001100122111212212122122211111112122112221221221221211122211112212211221222111111111111111111111", "positions_angstrom": [[4.75, 7.036, 8.399], [2.42, 5.132, 5.653], [0.911, 1.338, 5.918], [9.968, 1.146, 5.149], [8.106, 0.669, 11.703], [7.258, 5.578, 9.044], [4.015, 5.354, 6.03], [6.361, 6.863, 8.609], [9.177, 10.267, 5.582], [10.223, 7.587, 9.573], [5.511, 0.733, 11.868], [8.077, 5.046, 7.751], [2.23, 3.94, 12.776], [3.872, 0.743, 11.956], [6.248, 4.632, 9.872], [9.892, 9.161, 13.575], [2.568, 4.409, 10.197], [8.458, 8.461, 13.744], [4.466, 0.223, 8.953], [2.045, 9.017, 9.065], [1.581, 4.853, 9.03], [4.184, 5.686, 7.639], [3.561, 9.463, 9.578], [8.884, 2.545, 7.864], [4.571, 6.675, 5.242], [6.017, 2.934, 6.006], [1.333, 4.062, 6.246], [6.807, 1.492, 11.289], [0.676, 8.177, 13.967], [6.761, 5.614, 12.41], [3.39, 9.882, 11.154], [9.097, 10.41, 7.222], [7.046, 2.837, 15.266], [2.568, 8.235, 5.262], [3.35, 0.719, 13.456], [8.727, 3.839, 6.89], [10.144, 9.733, 11.995], [6.784, 1.37, 9.648], [7.56, 3.459, 5.801], [9.909, 6.138, 10.318], [10.188, 4.301, 6.253], [6.939, 3.029, 11.728], [1.618, 2.688, 5.412], [0.97, 7.788, 8.614], [1.875, 6.429, 8.706], [9.713, 0.666, 11.31], [4.386, 8.223, 7.338], [-0.053, 1.962, 11.832], [6.209, 0.022, 7.257], [9.74, 0.645, 9.638], [0.701, 8.116, 7.08], [10.209, 9.089, 5.061], [0.007, 4.878, 9.424], [3.125, 3.616, 11.495], [6.171, 10.5, 5.627], [0.667, 1.459, 7.517], [8.311, 6.084, 10.146], [3.342, 2.054, 11.138], [4.284, 7.91, 9.724], [5.818, 1.536, 5.166], [7.659, 10.104, 5.052], [1.819, 3.884, 7.768], [4.148, 8.184, 5.716], [5.887, 1.155, 8.367], [1.2, 8.951, 5.776], [4.926, 4.071, 5.613], [9.696, 1.158, 8.108], [5.078, 9.391, 5.126], [8.38, 2.804, 14.301], [6.156, 4.448, 11.525], [1.77, 10.483, 5.787], [5.759, 2.565, 7.576], [3.508, 4.6, 19.814], [3.6, 2.815, 23.329], [-0.401, 9.819, 21.74], [6.095, 4.539, 20.076], [0.368, 9.818, 17.997], [1.887, 8.3, 18.321], [6.265, 8.065, 22.226], [3.4, 7.052, 18.631], [3.602, 6.314, 23.328], [2.456, 1.066, 23.75], [8.327, 6.4, 17.804], [4.898, 8.063, 23.698], [0.726, 6.24, 18.038], [-0.399, 6.317, 21.74], [4.85, 9.818, 21.742], [8.56, 2.819, 18.018], [-0.354, 4.565, 23.695], [7.375, 2.815, 21.937], [7.378, 6.315, 21.935], [2.045, 4.389, 18.484], [6.043, 7.814, 19.898], [5.581, 2.846, 14.608], [3.155, 2.476, 18.578], [4.798, 6.193, 19.721], [5.971, 1.232, 19.965], [0.653, 2.904, 18.061], [7.706, 4.565, 23.748], [9.85, 6.331, 19.572], [4.847, 2.816, 21.742], [2.458, 8.066, 23.75], [3.005, 9.899, 18.472], [0.804, 8.074, 20.048], [-0.404, 2.814, 21.737], [8.851, 2.814, 23.325], [2.455, 4.566, 23.753], [2.904, 4.992, 16.758], [4.897, 4.564, 23.698], [8.854, 9.814, 23.328], [1.772, 1.16, 16.279], [8.85, 6.314, 23.325], [-0.351, 1.066, 23.697], [7.295, 4.545, 18.099], [1.014, 4.565, 22.224], [2.128, 9.816, 21.938], [1.868, 0.974, 18.276], [4.85, 6.315, 21.741], [5.914, 7.942, 16.533], [8.747, 8.029, 19.726], [0.743, 4.574, 20.098], [7.708, 1.067, 23.752], [3.602, 9.816, 23.327], [6.264, 1.065, 22.227], [10.462, 6.01, 11.774], [9.667, 9.821, 19.64], [7.108, 7.979, 18.224], [8.717, 1.11, 19.78], [2.125, 2.816, 21.939], [2.128, 6.314, 21.938], [4.806, 2.879, 19.657], [4.898, 1.067, 23.699], [1.014, 1.065, 22.223], [4.235, 6.739, 16.55], [0.763, 1.078, 20.04], [7.376, 9.816, 21.944], [1.016, 8.065, 22.224], [5.932, 2.938, 18.033], [7.707, 8.062, 23.752], [-0.352, 8.067, 23.696], [6.264, 4.565, 22.224], [7.865, 9.827, 18.129], [7.225, 1.268, 18.31], [-0.645, 2.87, 19.646], [4.575, 4.269, 11.843], [2.08, 9.916, 14.883], [7.216, 6.506, 14.554], [0.574, 6.146, 15.577], [4.524, 5.922, 14.819], [8.742, 4.642, 19.673], [-0.244, 10.462, 14.545], [2.585, 7.021, 12.07], [3.493, 3.623, 14.831], [9.951, 1.953, 15.896], [2.495, 7.92, 16.304], [9.257, 5.724, 14.514], [7.229, 4.294, 16.078], [5.631, 5.83, 17.9], [7.221, 8.509, 11.188], [7.321, 1.52, 16.234], [10.05, 3.942, 12.976], [0.708, 3.826, 15.054]]}, "run_times": ["melt and quench of 2 cells with the learned potential PET-MAD, 64 runs (162 atoms): 1,971 to 5,144 s each on 4 vCPUs (AMD EPYC, Intel Xeon).", "r²SCAN relaxation, 126 runs (162 atoms): 99 to 1,410 s each on 16 vCPUs (AMD EPYC, Intel Xeon).", "HSE06 single point, 4 runs (162 atoms): 381 to 1,614 s each on 16 vCPUs (AMD EPYC, Intel Xeon)."]}